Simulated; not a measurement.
{"guest": "S", "face": "Ni(111)", "about": "S on the face and between the atoms under it. That bears on whether it gathers at the face of a growing film of Ni, or is buried in it.", "coverage": "1 S atom in the cell, or 2.1 on each nm²", "method": "Plane-wave PAW DFT in VASP 6.6.1, with its usual datasets at 450 eV. rev-vdW-DF2 made the structures, from the proposals of the learned potential PET-MAD. RPBE, BEEF-vdW and r²SCAN+rVV10 are single points on those, with all lengths scaled to each one's own lattice. The face is an ideal one, in a small cell with no other defect, and energies are electronic unless they say otherwise. The slab is Ni54, 10.1 Å thick with its lowest 18 atoms held, in a cell of 0.48 nm² by 23.6 Å. Its k-mesh is 3×3 for structures and 5×5 for energies, which are extrapolated from a Gaussian smearing of 0.2 eV, and have a dipole correction. The slab is a ferromagnet in every run, and rev-vdW-DF2's nonlocal term has its form for spin. Against rev-vdW-DF2's, lengths are +1.8% in RPBE, +1.2% in BEEF-vdW, -0.6% in r²SCAN+rVV10. A depth is measured from the surface that a ball of radius 4 Å traces as it rolls over the film's nuclei. An atom is on the face where that is negative, shallow down to 2.15 Å, and deep from there to 4.3 Å.", "search": "PET-MAD relaxed 42 starts of the atom, on the face and under it, and found 5 minima that leave the other atoms on their sites. DFT relaxed the lowest few of each zone, and also started in up to three shallow holes where PET-MAD has no minimum. A zone's state is the lowest that ended there. Any structure in which whole planes of the film had slid was set aside, even if lower, since these values are for the unfaulted film.", "known_errors": ["Our check against measurements, mostly quoted ones, had only lone atoms in pure metals, with no halogen and only two on a lattice site. It added the interstitials' zero-point energies. For the deepest H's energy against the enthalpy of solution in the bulk, in 14 cases (H), rev-vdW-DF2 was off by a mean 0.11 eV (24% of their mean size), and by 21% in the changes between them, which met our mark. The first figure is 42% in RPBE, 52% in BEEF-vdW and 23% in r²SCAN+rVV10. For the face's state against the deepest, beside the enthalpy of segregation, in 15 cases (C, S, Si and H), rev-vdW-DF2 was off by a mean 0.29 eV (23% of their mean size), and by 56% in the changes between them, which missed our mark. The first figure is 25% in RPBE, 25% in BEEF-vdW and 30% in r²SCAN+rVV10. Those on a lattice site were off by 0.70 eV (50%) and 0.75 eV (79%), against measurements that we had marked beforehand as weak.", "In random samples, the differences between a case's states and tops moved by a mean 0.01 eV (1% of their mean size) and at most 0.10 eV, in 174 cases, with two more k-points each way in rev-vdW-DF2. Lone atoms' formation energies then moved by a mean 0.01 eV (1% of their mean size) and at most 0.14 eV, in 171 cases. The Bader charges' grid wasn't tested.", "Our DFT code, a second code with its own datasets, differed on the energies between states and tops by a mean 0.02 eV (1% of their mean size) and at most 0.14 eV, in 122 cases, and in r²SCAN+rVV10 by a mean 0.02 eV (1% of their mean size) and at most 0.15 eV, in 122 cases. It didn't repeat the formation energies.", "On lattice sites, a larger slab moved those differences in rev-vdW-DF2 by a mean 0.11 eV (13% of their mean size) and at most 0.53 eV, in 18 cases, and the formation energies by a mean 0.09 eV (5% of their mean size) and at most 0.59 eV, in 20 cases.", "Between the atoms, a larger slab moved those differences in rev-vdW-DF2 by a mean 0.08 eV (4% of their mean size) and at most 0.37 eV, in 9 cases, and the formation energies by a mean 0.05 eV (4% of their mean size) and at most 0.20 eV, in 9 cases.", "With three times the starts, on the same potential, 1 of 119 states and 1 of 15 tops were new or over 0.05 eV lower."], "states": {"on the face": {"formation_energy_eV": {"from": "H2S less H2, in the gas", "rev-vdW-DF2": -2.12, "RPBE": -1.6, "BEEF-vdW": -1.85, "r²SCAN+rVV10": -2.13, "range": "0.53 eV, 28% of their mean size", "signs": "agree"}, "in_rev-vdW-DF2": {"depth_Å": -1.79, "height_over_the_clean_face's_outermost_atoms_Å": 1.6, "nearest_neighbours_Å": {"Ni": [2.13, 2.13, 2.13]}, "bader_charge_e": -0.38, "largest_move_of_a_film_atom_Å": 0.07, "strain_energy_of_the_film_without_its_guests_on_the_structures_mesh_eV": 0.07, "change_of_the_cell's_moment_μB": -0.6, "wavenumbers_cm-1": "209 216 349", "it_and_its_neighbours_Å": "S 0.00 0.00 1.60; Ni -1.28 0.74 0.05; Ni 1.28 0.74 0.05; Ni 0.00 -1.47 0.05"}}, "shallow": "No minimum was found that leaves the other atoms on their sites. DFT's starts there ended 2 with one of the film's atoms moved by over 1.5 Å. The lowest structure at that depth, with one of the film's atoms moved by over 1.5 Å, lies +2.08 eV from the state on the face, in rev-vdW-DF2 on the structures' mesh.", "deep": "No minimum was found that leaves the other atoms on their sites. DFT's starts there ended 2 with one of the film's atoms moved by over 1.5 Å. The lowest structure at that depth, with one of the film's atoms moved by over 1.5 Å, lies +3.34 eV from the state on the face, in rev-vdW-DF2 on the structures' mesh."}, "run_times": ["rev-vdW-DF2 single points on a crystal at several volumes in VASP (1 atoms): 356 s on 16 vCPUs (AMD EPYC).", "RPBE single points on a crystal at several volumes in VASP (1 atoms): 41 s on 16 vCPUs (AMD EPYC).", "BEEF-vdW single points on a crystal at several volumes in VASP (1 atoms): 380 s on 16 vCPUs (AMD EPYC).", "r²SCAN+rVV10 single points on a crystal at several volumes in VASP (1 atoms): 106 s on 16 vCPUs (AMD EPYC).", "a search with the learned potential PET-MAD, 3 runs (54 to 55 atoms): 19 to 63 s each on 16 vCPUs (AMD EPYC, Intel Xeon).", "rev-vdW-DF2 relaxation of a slab in VASP, with the learned potential PET-MAD choosing the steps, 8 runs (54 to 55 atoms): 1,698 to 6,108 s each on 16 vCPUs (AMD EPYC, Intel Xeon).", "rev-vdW-DF2 single point on a slab in VASP, with Bader's charges by critic2, 3 runs (54 to 55 atoms): 2,361 to 4,289 s each on 16 vCPUs (AMD EPYC).", "RPBE, BEEF-vdW and r²SCAN+rVV10 single points on a slab in VASP, 2 runs (54 to 55 atoms): 11,276 to 14,018 s each on 16 vCPUs (AMD EPYC).", "rev-vdW-DF2 test for spin, force constants of a guest, and single point without it in VASP (55 atoms): 3,285 s on 16 vCPUs (AMD EPYC).", "rev-vdW-DF2 relaxation of a molecule, and its single points in four functionals, in VASP, 2 runs (2 to 3 atoms): 132 to 206 s each on 16 vCPUs (AMD EPYC)."]}